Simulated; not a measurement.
{"reaction": "TeH(NiPr2) → TeH + NiPr2", "what": "Loss of NiPr2 from (diisopropylamido)hydridotellurium as a radical, in the gas", "ligands": {"NiPr2": "diisopropylamido"}, "about": "Each species is calculated as one uncharged molecule in vacuum, in its lowest form found, whatever its form in a real solid, liquid or vapour. Molecules are chosen to fill series, and some have never been made.", "series": ["Loss of NiPr2 from MH(NiPr2) as a radical, in the gas", "Loss of X from TeHX as a radical, in the gas", "Loss of NiPr2 from Te(NiPr2)Z as a radical, in the gas"], "method": {"program": "The DFT code, in Gaussian basis sets, with all electrons and scalar relativity (X2C).", "structures": "Shapes, conformers and spins were searched with the learned potential OrbMol-v2. The lowest few of each spin were then relaxed in PBE0-D3(BJ), which also gave the harmonic vibrations. That used x2c-TZVPPall on C and H, and the energies' basis on other atoms.", "energies": "Single points on those structures, each with a search for lower electronic states, in x2c-TZVPPall (quadruple zeta from K on) with added diffuse functions, and with no counterpoise correction. Open shells are unrestricted, and so is a singlet where that lowers it. Each species has the spin that is lowest in ωB97M-V, which is the main method. ωB97M(2) is a double hybrid.", "CCSD(T)": "On restricted Hartree–Fock orbitals, in x2c-TZVPPall, plus MP2's change on going to x2c-QZVPPall with added diffuse functions. Hf to Hg instead have cc-pwCVTZ-PP and cc-pwCVQZ-PP, with core potentials. The valence is correlated, with any shells just under it, and the rest is frozen. It isn't extrapolated to a complete basis.", "thermal_terms": "An ideal gas at 1 bar, of rigid rotors with PBE0-D3(BJ)'s unscaled harmonic vibrations. The entropy of modes under about 100 cm⁻¹ is damped by Grimme's formula. Only one conformer counts, so entropies and free energies of floppy molecules are rough. All the methods share these terms, and the spin–orbit shift.", "charges_and_bond_orders": "Intrinsic charges and spin populations come from the DFT code's own form of intrinsic atomic orbitals, and bond orders are Wiberg–Mayer indices in similar orbitals.", "spin_orbit_coupling": "Its shift is that of self-consistent two-component PBE0, in a triple-zeta basis with spin–orbit core potentials on heavy atoms. A light degenerate radical has its first-order lowering instead, and a free F, Cl or Br atom has its hydride's shift plus that lowering (an atom's from the DFT code's built-in PBE atom)."}, "check_against_measurements": "This reaction counts as unchecked, as the check had too few cases like it. On 36 measured main-group bond enthalpies (nearly all to H, halogens or alkyls, and none of them to Ga or In), ωB97M-V is off by a mean of 10 kJ/mol (3.1%), and passes the marks that were set beforehand.", "check_of_the_search": "Of 139 random reactions that were searched again, with 2.5 times the effort and other random starts, 0 of 263 species and 2 of 32 saddles came out over 4 kJ/mol lower. The largest fall in a barrier was 41 kJ/mol (13%). The reaction enthalpies moved by a mean of 0.1 kJ/mol (0.04%). That leaves out 1 whose repeat hadn't ended.", "doubts": ["TeH has a degenerate ground state, whose spin–orbit lowering (about 22 kJ/mol to first order) is treated only roughly, and may be missed in part or wholly. Every method shares that error."], "products_less_reactants": {"enthalpy_at_298_K_kJ_per_mol": {"ωB97M-V": 155.7, "PBE0-D3(BJ)": 155.2, "r²SCAN-D4": 136.2, "ωB97M(2)": 167.6, "CCSD(T)": 164.0}, "agreement": "The 5 values agree on its sign. They span 31 kJ/mol, or 20% of ωB97M-V's.", "its_parts_kJ_per_mol": {"ωB97M-V electronic energy": 189.0, "spin–orbit shift": -24.4, "PBE0-D3(BJ) zero-point energy": -12.2, "heating to 298 K": 3.4}, "PBE0-D3(BJ)_entropy_at_298_K_J_per_mol_K": 165, "ωB97M-V_Gibbs_energy_at_1_bar_kJ_per_mol": {"298 K": 107, "500 K": 73, "700 K": 40}, "D3(BJ)_dispersion's_part_of_PBE0's_value_kJ_per_mol": 19.9}, "the_broken_bond_in_PBE0-D3(BJ)": {"ligand": "NiPr2", "distances_Å": {"Te–N": 2.009}, "bond_order": 0.92, "relaxed_force_constant_N_per_m": 265, "ligand's_intrinsic_charge_e": -0.25, "ligand's_Bader_charge_e": -0.42, "electronic_energy_to_part_the_unrelaxed_fragments_kJ_per_mol": 212, "their_relaxation_afterwards_kJ_per_mol": {"the rest": 0, "the ligand": -24}}, "ceilings_on_the_rate": {"method": "A rough ceiling, as no path was searched: the equilibrium constant, times the rate at which the two products would rejoin if every collision of hard spheres 5 Å across did so, and at most kT/h. A barrier to rejoining, a change of spin or the need to line up makes the real rate lower, perhaps by powers of ten. It's the forward rate alone, in the high-pressure limit, so a small molecule at a reactor's pressure can be far slower, and a surface far faster. The rates aren't checked against measurements, and an error of 10 kJ/mol changes one 8-fold at 300 °C. The methods share their entropies, whose error can be tenfold too, and isn't in the spread.", "200 °C": {"log10_of_the_rate_per_s": {"ωB97M-V": 1.1, "PBE0-D3(BJ)": 1.2, "r²SCAN-D4": 3.3, "ωB97M(2)": -0.2, "CCSD(T)": 0.2}, "spread_across_methods_in_powers_of_ten": 3.5, "in_ωB97M-V": {"set_by": "the products' parting", "ΔH_kJ_per_mol": 155, "log10_of_the_prefactor_of_exp(−ΔH/RT)_per_s": 18.3}}, "300 °C": {"log10_of_the_rate_per_s": {"ωB97M-V": 4.1, "PBE0-D3(BJ)": 4.1, "r²SCAN-D4": 5.9, "ωB97M(2)": 3.0, "CCSD(T)": 3.3}, "spread_across_methods_in_powers_of_ten": 2.9, "in_ωB97M-V": {"set_by": "the products' parting", "ΔH_kJ_per_mol": 154, "log10_of_the_prefactor_of_exp(−ΔH/RT)_per_s": 18.2}}, "400 °C": {"log10_of_the_rate_per_s": {"ωB97M-V": 6.2, "PBE0-D3(BJ)": 6.2, "r²SCAN-D4": 7.7, "ωB97M(2)": 5.2, "CCSD(T)": 5.5}, "spread_across_methods_in_powers_of_ten": 2.4, "in_ωB97M-V": {"set_by": "the products' parting", "ΔH_kJ_per_mol": 153, "log10_of_the_prefactor_of_exp(−ΔH/RT)_per_s": 18.1}}}, "species": [{"species": "TeH(NiPr2)", "name": "(diisopropylamido)hydridotellurium", "formula": "C6H15NTe", "spin": "singlet", "starts_relaxed": {"by the learned potential": 32, "by DFT, until clearly higher": 3}, "in_PBE0-D3(BJ)": {"bonds_to_the_centre": [{"ligand": "H", "count": 1, "distances_Å": {"Te–H": 1.678}, "bond_order": 0.94, "relaxed_force_constant_N_per_m": 244, "ligand's_intrinsic_charge_e": -0.06}, {"ligand": "NiPr2", "count": 1, "distances_Å": {"Te–N": 2.009}, "bond_order": 0.92, "relaxed_force_constant_N_per_m": 265, "ligand's_intrinsic_charge_e": -0.25}], "angles_degrees": {"H–Te–N": [100]}, "centre's_charge_e": {"intrinsic": 0.32, "Bader": 0.68}, "dipole_moment_D": 1.19, "highest_filled_level_eV": -6.15, "orbital_gap_eV": 5.51, "zero_point_energy_kJ_per_mol": 527.7, "entropy_at_298_K_J_per_mol_K": 438, "strongest_harmonic_infrared_bands_[cm⁻¹,km/mol]": [[1214, 64], [2043, 89], [3047, 65], [3124, 85], [3136, 75]], "atoms_Å": "Te 0.000 0.000 0.000; H -1.326 -0.617 -0.822; C -0.989 1.092 3.101; C -1.326 -0.324 2.665; C -2.741 -0.390 2.104; N -0.278 -0.864 1.792; C 0.043 -2.287 1.934; C -0.793 -3.232 1.081; C 1.526 -2.535 1.712; H -1.717 1.448 3.832; H 0.006 1.131 3.547; H -1.009 1.775 2.248; H -1.289 -0.958 3.558; H -2.829 0.244 1.218; H -3.460 -0.030 2.843; H -3.023 -1.405 1.826; H -0.168 -2.510 2.987; H -1.860 -3.118 1.272; H -0.614 -3.044 0.019; H -0.523 -4.270 1.284; H 2.124 -1.885 2.351; H 1.774 -3.574 1.936; H 1.801 -2.343 0.672"}}, {"species": "TeH", "name": "tellurium monohydride", "formula": "HTe", "spin": "doublet", "⟨S²⟩_in_ωB97M-V": 0.753, "starts_relaxed": {"by the learned potential": 8, "by DFT, until clearly higher": 1}, "in_PBE0-D3(BJ)": {"bonds_to_the_centre": [{"ligand": "H", "count": 1, "distances_Å": {"Te–H": 1.659}, "bond_order": 1.0, "relaxed_force_constant_N_per_m": 273, "ligand's_intrinsic_charge_e": 0.0}], "centre's_charge_e": {"intrinsic": 0.0, "Bader": 0.21}, "centre's_intrinsic_spin_population": 1.03, "dipole_moment_D": 0.15, "highest_filled_level_eV": -6.45, "orbital_gap_eV": 2.22, "zero_point_energy_kJ_per_mol": 12.9, "entropy_at_298_K_J_per_mol_K": 213, "strongest_harmonic_infrared_bands_[cm⁻¹,km/mol]": [[2153, 36]], "atoms_Å": "Te 0.000 0.000 0.000; H -0.089 0.366 1.616"}}, {"species": "NiPr2", "name": "diisopropylaminyl radical", "formula": "C6H14N", "smiles": "CC(C)[N]C(C)C", "spin": "doublet", "⟨S²⟩_in_ωB97M-V": 0.754}], "run_times": ["search over shapes, conformers and spins, with the learned potential OrbMol-v2, 3 runs (2 to 23 atoms): 10 to 107 s each on 4 vCPUs (AMD EPYC).", "PBE0-D3(BJ) relaxations and vibrations, in the DFT code, 2 runs (21 to 23 atoms): 71 to 502 s each on 8 vCPUs (AMD EPYC).", "single points in four functionals, with PBE0's charges and bond orders, in the DFT code, 2 runs (21 to 23 atoms): 65 to 297 s each on 8 vCPUs (AMD EPYC).", "PBE0-D3(BJ) relaxations and vibrations, in the DFT code (2 atoms): 12 s on 4 vCPUs (AMD EPYC).", "single points in four functionals, with PBE0's charges and bond orders, in the DFT code (2 atoms): 10 s on 4 vCPUs (AMD EPYC).", "PBE0 single points without and with spin–orbit coupling, in the DFT code, 2 runs (21 to 23 atoms): 22 to 93 s each on 8 vCPUs (AMD EPYC).", "CCSD(T) in a triple-zeta basis, and MP2 in a quadruple-zeta one, in the DFT code, 2 runs (21 to 23 atoms): 407 to 586 s each on 32 vCPUs (AMD EPYC).", "PBE0 single points without and with spin–orbit coupling, in the DFT code (2 atoms): 4 s on 4 vCPUs (AMD EPYC).", "CCSD(T) in a triple-zeta basis, and MP2 in a quadruple-zeta one, in the DFT code (2 atoms): 5 s on 4 vCPUs (AMD EPYC).", "CCSD(T) in a triple-zeta basis, and MP2 in a quadruple-zeta one, in the DFT code, in which at least one calculation stopped for want of memory (21 atoms): 104 s on 16 vCPUs (AMD EPYC).", "PBE0-D3(BJ) single points of the two unrelaxed fragments, in the DFT code (21 atoms): 14 s on 8 vCPUs (AMD EPYC)."]}